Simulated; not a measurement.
{"formula": "TiFe2", "space_group": "P6_3/mmc", "property": "optical response and colour of a metal", "method": {"name": "r²SCAN", "program": "dft", "known_error": "In our tests on 21 metals, its reflectance near 633 nm missed the measured one by 4 percentage points in the median, but by 19 to 28 in copper, TiN and AuAl₂, and in an earlier test by 38 in VN."}, "notes": ["The spectrum is that of independent particles, without local fields or spin–orbit coupling. The free electrons' damping isn't calculated, but taken as 0.1 eV. The transitions between bands are smeared by 0.1 eV, and their lifetimes, which would smooth peaks and dips, are left out.", "A reflectance is a flat surface's at normal incidence, and the colour is that of its mirror reflection in daylight. They and ε are means over polarisations. The film is free-standing and has that mean ε, and the sunlight is AM1.5G. The sphere is far smaller than the wavelength, and a value for a range is a mean over photon energy.", "These are the figures of the magnetic order that is given, and can change much with that order. The plasma energy and colour can be far off if the moments are false.", "The lowest plasmon is taken as the first energy at which ε₁ rises through zero with an ε₂ under 2, or under 5 if that zero is sharp. The strongest peak of energy loss can lie far higher. Over 8 eV ε₁ often grazes zero, so the plasmon can be many eV wide, and another zero could have counted. Its energy hasn't been tested against measurement.", "The remaining notes are on the crystal's structure and ground state.", "A real form can lie above another if it is made at high pressure or temperature. DFT can also misrank two forms, as r²SCAN puts rutile above anatase, and hcp Co above bcc.", "r²SCAN puts the magnetic metals Cr, Fe and Co too low in energy beside many of their compounds, so one that has been made can seem unstable, most of all where that element is among its competing phases.", "r²SCAN can give a metal moments that are too large, or that the real one lacks, and can choose the wrong order."], "structure": {"cell": {"a": 4.844, "c": 7.852}, "sites": [["Ti", "4f", "1/3", "2/3", 0.0604], ["Fe", "2a", 0, 0, 0], ["Fe", "6h", 0.8311, 0.6622, 0.25]], "relaxed_in": "r²SCAN", "starting_structure": "a measured one from the Crystallography Open Database"}, "values": {"unscreened_plasma_energy_of_free_electrons_eV": 3.09, "least_unscreened_plasma_energy_over_polarisations_eV": 2.8, "polarisation_of_plasmon_and_onset": "along c", "lowest_plasmon_eV": 9.58, "interband_onset_eV": null, "reflectance_percent": {"450 nm": 51, "550 nm": 62, "633 nm": 63, "650 nm": 63}, "permittivity_at_633_nm": {"ε1": -3.0, "ε2": 34}, "interband_ε2": {"0.5 eV": 58, "0.75 eV": 59, "1 eV": 33, "1.25 eV": 35, "1.5 eV": 38, "2 eV": 33, "3 eV": 18, "5 eV": 7.1}, "plasmonic_quality_−ε1/ε2_at_633_nm": 0.09, "colour_CIELAB": {"L*": 83, "a*": -1, "b*": 9, "C*": 9}, "sunlight_absorbed_by_an_opaque_piece_percent": 40, "daylight_through_a_10_nm_film_percent": 17, "width_of_hyperbolic_range_eV": 0.0, "absorption_of_a_small_sphere_in_water_um2_per_um3": {"400 to 700 nm": 12, "700 to 1350 nm": 3.4}, "mean_interband_ε2_from_800_to_2500_nm": 43}, "ground_state": {"method": "r²SCAN", "program": "dft", "energy_above_hull_meV_per_atom": 7, "magnetic_order": "ferrimagnetic"}, "notes_on_the_results": {"notes": ["The free electrons' plasma energy is 3.09 eV (2.8 across c and 3.6 along c). The plasmon is given for light polarised along c, where the crystal conducts best. That polarisation's ε₁ first rises through zero at 0.48 eV, but with an ε₂ of 54 that is too damped to count as a plasmon. The lowest zero that is sharp, or has little loss, is the plasmon at 9.58 eV.", "Up to 8 eV, the mean ε₂ of the transitions between bands has local peaks of 39 at 1.6 eV, 23 at 3.9 eV and 4.8 at 7.4 eV. For light polarised along c, the ε₂ of the transitions between bands is already over 1 at 0.3 eV, the lowest energy that is looked at, so no onset is given. A clear window, in which it stays under 1 just above the plasmon, is looked for only where the plasmon lies under 5 eV.", "The absorption of a small sphere of it in water has no strong, clear peak between 0.5 and 5 eV, but rises to 63 μm² per μm³ by 5 eV. The sphere's plasmon needs ε₁ near −3.5 and a small ε₂.", "From 2.71 eV to 3.17 eV, ε₁ is negative for one polarisation and positive for another, and that is the widest of several such stretches. But to count as hyperbolic it has to be larger in size than ε₂ in both, and no such range is 0.05 eV wide. Within that stretch it comes nearest at 2.76 eV, where ε is 0.58 + 17i across c and −0.58 + 17i along c.", "The remaining notes are on the crystal's structure and ground state.", "The crystal lies 7 meV per atom above another structure of this formula, one built by analogy in space group Fd-3m."]}, "run_times": {"this_property": ["r²SCAN single point with independent-particle optics (12 atoms, 700 k-points, 111 empty bands, spin-polarised): 22 min on 16 vCPUs (AMD EPYC)."]}}